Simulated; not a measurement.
{"formula": "C14H12ClNO2", "space_group": "P-1", "property": "Bader charges", "method": {"name": "r²SCAN+rVV10, with Bader's analysis of the density", "program": "our DFT code", "known_error": "In our tests on over 100 crystals, our DFT code's and VASP's mean charges of an element differed by 0.01 e in the median, and by about 0.3 e at most, in perchlorates, where our DFT code's match a calculation with all the electrons."}, "notes": ["Sites are numbered by element in the order of the structure's list, and are given only where an element's atoms differ by 0.05 e or more.", "A Bader charge is not an oxidation state: in a salt it's usually smaller, and in an alloy it also counts how the atoms share the space.", "Our own script averages the atoms' charges, and gives any maximum of the density on a bond between two like atoms of a non-metal or metalloid to those atoms.", "The remaining notes are on the crystal's structure and ground state.", "In a crystal of molecules, the gap in r²SCAN+rVV10 was typically 35 to 45% narrower than by G₀W₀ in our tests."], "caution": "The crystal's structure or ground state is in some doubt; see the notes after the results.", "structure": {"cell": {"a": 6.824, "b": 7.11, "c": 13.761, "alpha": 78.1, "beta": 72.96, "gamma": 67.42}, "sites": [["C", "2i", 0.0394, 0.3974, 0.3919], ["C", "2i", 0.1349, -0.025, 0.2399], ["C", "2i", -0.0292, 0.7437, 0.8876], ["C", "2i", 0.1545, 0.1549, 0.183], ["C", "2i", 0.1125, 0.543, 0.3171], ["C", "2i", 0.006, 0.1081, 0.7765], ["C", "2i", 0.1149, 0.8259, 0.901], ["C", "2i", 0.135, 0.0096, 0.8483], ["C", "2i", 0.1936, 0.2155, 0.4244], ["C", "2i", 0.1929, 0.5658, 0.5643], ["C", "2i", 0.3389, 0.4987, 0.2792], ["C", "2i", 0.2846, 0.1041, 0.8627], ["C", "2i", 0.415, 0.1751, 0.3861], ["C", "2i", 0.4859, 0.3196, 0.3139], ["H", "2i", -0.0419, 0.6018, 0.931], ["H", "2i", 0.2235, 0.9012, 0.299], ["H", "2i", 0.2649, 0.2193, 0.195], ["H", "2i", 0.1349, 0.1061, 0.4806], ["H", "2i", 0.1925, 0.2846, 0.6935], ["H", "2i", 0.1961, 0.2657, 0.8742], ["H", "2i", 0.3558, 0.0266, 0.9275], ["H", "2i", 0.3978, 0.6051, 0.2209], ["H", "2i", 0.4034, 0.6571, 0.4631], ["H", "2i", 0.3408, 0.709, 0.7164], ["H", "2i", 0.419, 0.0984, 0.7949], ["H", "2i", 0.4676, 0.9659, 0.5881], ["O", "2i", 0.2407, 0.7057, 0.4919], ["O", "2i", 0.3405, 0.4132, 0.5922], ["N", "2i", 0.0368, 0.2847, 0.7186], ["Cl", "2i", 0.2807, 0.6845, -0.015]], "relaxed_in": "r²SCAN+rVV10", "starting_structure": "a measured one from the Crystallography Open Database"}, "values": {"mean_charges_e": {"C": 0.17, "H": 0.14, "O": -1.24, "N": -1.35, "Cl": -0.26}, "charges_of_unlike_sites_e": {"C1": 0.0, "C2": -0.03, "C3": 0.0, "C4": -0.02, "C5": 0.48, "C6": 0.41, "C7": 0.03, "C8": 0.04, "C9": -0.03, "C10": 1.59, "C11": -0.02, "C12": -0.02, "C13": -0.03, "C14": -0.03, "H1": 0.06, "H2": 0.06, "H3": 0.07, "H4": 0.09, "H5": 0.49, "H6": 0.03, "H7": 0.05, "H8": 0.06, "H9": 0.66, "H10": 0.07, "H11": 0.02, "H12": 0.05}, "mean_basin_volumes_Å3": {"C": 9.9, "H": 5.9, "O": 16.6, "N": 13.9, "Cl": 30.4}}, "ground_state": {"method": "r²SCAN+rVV10", "program": "our DFT code", "energy_above_hull_meV_per_atom": 210, "magnetic_order": "none"}, "notes_on_the_results": {"notes": ["The basins leave out 2% of the cell, where the density is under 0.001 electrons per bohr³.", "The remaining notes are on the crystal's structure and ground state.", "The crystal's relaxation moved far from the starting structure."]}, "run_times": {"this_property": ["Our DFT code, r²SCAN+rVV10 single point with Bader charges (60 atoms, 80 k-points): 49 s on 16 vCPUs (Intel Xeon)."]}}